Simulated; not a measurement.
{"material": "amorphous Lu₀.₇Hf₀.₃O₁.₆₅ on 4H-SiC", "family": "amorphous insulators on GaN and silicon carbide", "design": {"channel": "4H-SiC", "host": "Lu", "guest": "Hf", "share": 0.3, "nitrogen": 0}, "what": "one cell of amorphous Lu₀.₇Hf₀.₃O₁.₆₅", "formula": "Hf11Lu26O61", "method": "Quenched from the melt with the learned potential PET-MAD, which also gave the vibrations, and relaxed with its cell in r²SCAN (our DFT code). The gap with vibrations is from one snapshot, so its difference from the gap at rest is noisy. A gap is at Γ. It passes over one filled level for every 20 anions, and up to as many empty ones that are spread over fewer than ten atoms. The optical permittivity is from r²SCAN in VASP.", "check_against_measurements": {"summary": "Barriers for holes were compared with 18 photoemission values from three groups, mostly of simple oxides on GaN. A change of insulator within one group's values was 0.63 eV off, against 1.03 eV for predicting no change, but among the metal oxides alone it was hardly better than predicting no change. Barriers for electrons failed the same check (1.6 eV off, no better than no change), and oxynitrides, the interface's own dipole and the other properties are unchecked.", "properties": {"barrier for holes": {"bar": "missed, with an error in a change of 0.63 eV, where 0.5 was allowed and predicting no change gives 1.03", "least_change_taken_as_resolved": "0.65 eV"}}, "failed": {"barrier for electrons": "an error in a change of 1.63 eV, against a bar of 0.50 and 1.60 for predicting no change"}}, "known_limit": "Against 12 measured cases on GaN and SiC, ten of this method's conduction edges were within about 0.8 eV, as often high as low. MgO's was about 3 eV too low, and that of an oxide of Al and Ti 1.5 eV too high. So a change in the barrier for electrons between insulators was no better than predicting none.", "caveats": ["By our own rule, a cell is partly crystallised if its cations' strongest Bragg peak is over half a perfect crystal's. Glassy ones have 0.15 to 0.4 of it, and some lie between.", "The hybrid's gaps of these glasses can miss those of real films by about 2 eV either way. Silica's is 9.9 eV against a measured 8.9 (Afanas'ev and Stesmans, 2000), and MgO's barriers on GaN are 2.3 eV for holes and 0.1 for electrons, against a measured 1.2 and 2.8 (Supardan and colleagues, 2019)."], "quench_ps": 14.1, "partly_crystallised": true, "density_g_cm3": 9.252, "optical_permittivity_zz": 3.851, "gap_ev": {"r2scan": 3.912, "hse06": 5.014, "dielectric_dependent_pbe0": 5.845, "dielectric_dependent_pbe0_with_vibrations": 5.736}, "cations": {"Hf": {"anions_around": 6.091, "median_bond_angstrom": 2.082}, "Lu": {"anions_around": 6.462, "median_bond_angstrom": 2.245}}, "largest_force_left_ev_angstrom": 0.041, "structure_from_learned_potential": {"lattice_angstrom": [[11.021, 0.0, 0.0], [0.0, 11.021, 0.0], [0.0, 0.0, 11.021]], "sites_fractional": [["Hf", 0.8021, 0.2974, 0.2704], ["Hf", 0.6491, 0.916, 0.5448], ["Hf", 0.5919, 0.1053, 0.7663], ["Lu", 0.219, 0.0346, 0.5513], ["Lu", 0.5365, 0.2641, 0.0172], ["O", 0.6914, 0.5429, 0.6617], ["O", 0.7137, 0.2816, 0.4316], ["Lu", 0.6832, 0.7183, 0.7637], ["O", 0.3999, 0.505, 0.1948], ["O", 0.9735, 0.0518, 0.1229], ["O", 0.8895, 0.6428, 0.0944], ["O", 0.1516, 0.3327, 0.0337], ["O", 0.01, 0.9445, 0.6921], ["Hf", 0.0986, 0.3029, 0.4065], ["O", 0.3333, 0.1682, 0.4581], ["O", 0.5308, 0.1154, 0.3318], ["O", 0.8488, 0.4889, 0.8882], ["O", 0.0146, 0.1417, 0.9076], ["Lu", 0.9067, 0.8454, 0.0525], ["O", 0.4946, 0.0959, 0.9189], ["Lu", 0.0216, 0.7873, 0.5655], ["O", 0.5264, 0.0418, 0.5997], ["Hf", 0.48, 0.5791, 0.0141], ["O", 0.4433, 0.6356, 0.3956], ["Lu", 0.0089, 0.4762, 0.1301], ["O", 0.7541, 0.0851, 0.667], ["Lu", 0.9264, 0.9952, 0.3044], ["Lu", 0.5024, 0.8986, 0.9664], ["O", 0.7639, 0.0178, 0.4266], ["O", 0.8903, 0.3208, 0.0928], ["O", 0.1896, 0.2013, 0.2626], ["O", 0.6042, 0.4547, 0.9403], ["O", 0.6214, 0.9196, 0.7958], ["O", 0.8814, 0.308, 0.6913], ["O", 0.0715, 0.1863, 0.5487], ["Lu", 0.2885, 0.3541, 0.1686], ["Lu", 0.2564, 0.5719, 0.3723], ["O", 0.3262, 0.8662, 0.8933], ["O", 0.6411, 0.3497, 0.1717], ["O", 0.7077, 0.2198, 0.9003], ["Lu", 0.754, 0.4902, 0.0594], ["O", 0.3974, 0.5544, 0.6578], ["O", 0.8312, 0.7674, 0.8741], ["O", 0.4275, 0.7442, 0.0803], ["Lu", 0.2318, 0.7487, 0.0293], ["Lu", 0.5627, 0.4812, 0.2938], ["Lu", 0.8596, 0.1948, 0.5338], ["Lu", 0.7974, 0.6816, 0.278], ["O", 0.1372, 0.4466, 0.2675], ["O", 0.3842, 0.3985, 0.9868], ["Hf", 0.6519, 0.9968, 0.2613], ["O", 0.5417, 0.7563, 0.6177], ["O", 0.5356, 0.7024, 0.8811], ["O", 0.7829, 0.8724, 0.21], ["O", 0.2221, 0.4115, 0.4868], ["O", 0.2186, 0.1114, 0.7293], ["Lu", 0.1631, 0.9451, 0.8104], ["Lu", 0.7262, 0.3841, 0.7817], ["Lu", 0.8399, 0.9445, 0.7736], ["O", 0.3298, 0.9233, 0.3745], ["O", 0.2354, 0.8507, 0.6588], ["O", 0.8379, 0.4788, 0.2504], ["O", 0.071, 0.8189, 0.9377], ["O", 0.0705, 0.9525, 0.4344], ["Hf", 0.2286, 0.4521, 0.9119], ["Lu", 0.8603, 0.5408, 0.5339], ["Lu", 0.5375, 0.2133, 0.4937], ["Lu", 0.9674, 0.6368, 0.8621], ["O", 0.9401, 0.1907, 0.3384], ["O", 0.9756, 0.6287, 0.6715], ["O", 0.0168, 0.8334, 0.2179], ["O", 0.6841, 0.5788, 0.4182], ["O", 0.1965, 0.3797, 0.7541], ["O", 0.9064, 0.6958, 0.4315], ["O", 0.6232, 0.6099, 0.1508], ["O", 0.9481, 0.3878, 0.4557], ["O", 0.5366, 0.2725, 0.6947], ["Lu", 0.4456, 0.7867, 0.2687], ["Hf", 0.5438, 0.5846, 0.5434], ["Hf", 0.1665, 0.8448, 0.3125], ["Lu", 0.3766, 0.7365, 0.7416], ["O", 0.1095, 0.5695, 0.9889], ["O", 0.252, 0.7097, 0.2242], ["O", 0.7844, 0.8258, 0.6253], ["O", 0.8031, 0.9878, 0.96], ["O", 0.51, 0.9497, 0.1608], ["O", 0.3189, 0.6137, 0.903], ["Lu", 0.1383, 0.1255, 0.0813], ["Hf", 0.3536, 0.0862, 0.2825], ["O", 0.4883, 0.4075, 0.4752], ["Hf", 0.8535, 0.1506, 0.0096], ["O", 0.7512, 0.1327, 0.1769], ["Lu", 0.3491, 0.3735, 0.6228], ["Lu", 0.0653, 0.2353, 0.7411], ["O", 0.235, 0.9766, 0.1635], ["O", 0.1611, 0.7164, 0.4454], ["O", 0.5994, 0.8533, 0.3793], ["O", 0.3965, 0.2007, 0.142]]}, "structure_after_r2scan": {"lattice_angstrom": [[11.144, -0.012, 0.081], [-0.012, 10.832, 0.073], [0.081, 0.073, 11.136]], "sites_fractional": [["Hf", 0.8042, 0.3007, 0.2697], ["Hf", 0.6514, 0.9004, 0.5301], ["Hf", 0.6005, 0.1067, 0.7674], ["Lu", 0.2056, 0.0357, 0.5532], ["Lu", 0.539, 0.2675, 0.0198], ["O", 0.6845, 0.5425, 0.6651], ["O", 0.7079, 0.279, 0.4256], ["Lu", 0.6817, 0.7201, 0.7664], ["O", 0.4031, 0.5035, 0.1971], ["O", 0.9742, 0.0559, 0.121], ["O", 0.8867, 0.6479, 0.0933], ["O", 0.1536, 0.3313, 0.0408], ["O", 0.0157, 0.942, 0.6862], ["Hf", 0.0928, 0.3017, 0.401], ["O", 0.3352, 0.1563, 0.4613], ["O", 0.5316, 0.0937, 0.3396], ["O", 0.8457, 0.4923, 0.8885], ["O", 0.0109, 0.1516, 0.9013], ["Lu", 0.9114, 0.8462, 0.052], ["O", 0.4975, 0.1024, 0.9188], ["Lu", 0.0098, 0.784, 0.5582], ["O", 0.5527, 0.036, 0.5988], ["Hf", 0.4741, 0.5793, 0.0136], ["O", 0.4425, 0.6322, 0.401], ["Lu", 0.0075, 0.4861, 0.1393], ["O", 0.7712, 0.111, 0.6894], ["Lu", 0.9323, 0.9915, 0.3029], ["Lu", 0.499, 0.9019, 0.9634], ["O", 0.7685, 0.0131, 0.4272], ["O", 0.8941, 0.3288, 0.0951], ["O", 0.1915, 0.1973, 0.2671], ["O", 0.6029, 0.4611, 0.9431], ["O", 0.6268, 0.922, 0.8051], ["O", 0.8787, 0.3405, 0.6698], ["O", 0.0583, 0.1866, 0.5474], ["Lu", 0.2906, 0.3536, 0.171], ["Lu", 0.2581, 0.5664, 0.3816], ["O", 0.3223, 0.8715, 0.8929], ["O", 0.6449, 0.3514, 0.1709], ["O", 0.7092, 0.2266, 0.9067], ["Lu", 0.7517, 0.499, 0.0611], ["O", 0.3913, 0.5486, 0.661], ["O", 0.8319, 0.7679, 0.8708], ["O", 0.4194, 0.7459, 0.0756], ["Lu", 0.2262, 0.7545, 0.0334], ["Lu", 0.5612, 0.4733, 0.2979], ["Lu", 0.8548, 0.1987, 0.5302], ["Lu", 0.7801, 0.6849, 0.2856], ["O", 0.1392, 0.4467, 0.2709], ["O", 0.3819, 0.3982, 0.9886], ["Hf", 0.659, 0.9945, 0.255], ["O", 0.5414, 0.7539, 0.6179], ["O", 0.5301, 0.7046, 0.879], ["O", 0.7973, 0.8753, 0.2118], ["O", 0.2145, 0.4011, 0.4926], ["O", 0.2114, 0.1258, 0.7232], ["Lu", 0.1655, 0.9501, 0.8074], ["Lu", 0.7294, 0.3879, 0.7851], ["Lu", 0.8465, 0.9497, 0.7739], ["O", 0.3401, 0.9083, 0.3618], ["O", 0.2476, 0.8613, 0.6586], ["O", 0.8303, 0.4863, 0.2491], ["O", 0.071, 0.8229, 0.9323], ["O", 0.0741, 0.9486, 0.429], ["Hf", 0.2253, 0.4515, 0.9168], ["Lu", 0.8535, 0.5297, 0.539], ["Lu", 0.5352, 0.2057, 0.4937], ["Lu", 0.9677, 0.6379, 0.8579], ["O", 0.9404, 0.188, 0.3342], ["O", 0.9698, 0.6264, 0.6691], ["O", 0.0359, 0.8355, 0.205], ["O", 0.6785, 0.5679, 0.4246], ["O", 0.1885, 0.3867, 0.7602], ["O", 0.8934, 0.6968, 0.4336], ["O", 0.6156, 0.6173, 0.158], ["O", 0.9394, 0.3875, 0.437], ["O", 0.5256, 0.2652, 0.6909], ["Lu", 0.4553, 0.7729, 0.2602], ["Hf", 0.5384, 0.5768, 0.5477], ["Hf", 0.1738, 0.8386, 0.3118], ["Lu", 0.3761, 0.7355, 0.7433], ["O", 0.105, 0.5705, 0.9894], ["O", 0.2536, 0.6993, 0.2267], ["O", 0.7831, 0.832, 0.6272], ["O", 0.8104, 0.9911, 0.9596], ["O", 0.5298, 0.9399, 0.1516], ["O", 0.3148, 0.6153, 0.9067], ["Lu", 0.1385, 0.1263, 0.086], ["Hf", 0.3557, 0.0819, 0.287], ["O", 0.4785, 0.401, 0.4769], ["Hf", 0.8558, 0.1566, 0.0092], ["O", 0.7537, 0.1352, 0.1755], ["Lu", 0.3411, 0.3617, 0.6285], ["Lu", 0.056, 0.2466, 0.7352], ["O", 0.2427, 0.9786, 0.1601], ["O", 0.1551, 0.7101, 0.4478], ["O", 0.6168, 0.8312, 0.3654], ["O", 0.4091, 0.2043, 0.156]]}, "run_times": ["r²SCAN and HSE06 on the channel's crystal in our DFT code (8 atoms): 8 s on 16 vCPUs (Intel Xeon).", "melt, quench and vibrations of the glass with PET-MAD, 6 runs (98 atoms): 1,496 to 2,487 s each on 4 vCPUs (AMD EPYC, Intel Xeon).", "r²SCAN relaxation of the glass in our DFT code, 6 runs (98 atoms): 164 to 827 s each on 16 vCPUs (AMD EPYC, Intel Xeon).", "levels of the glass in our DFT code, once with HSE06 and twice with dielectric-dependent PBE0, 6 runs (98 atoms): 479 to 1,295 s each on 16 vCPUs (AMD EPYC, Intel Xeon).", "melt and quench of the insulator on the channel with PET-MAD, 10 runs (270 atoms): 1,225 to 4,466 s each on 16 vCPUs (AMD EPYC, Intel Xeon).", "r²SCAN relaxation of the stack in our DFT code, 10 runs (366 atoms): 213 to 1,420 s each on 16 vCPUs (AMD EPYC, Intel Xeon)."]}